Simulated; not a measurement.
{"formula": "Sr2LaNpO6", "space_group": "P2_1/c", "property": "relaxed structure and formation energy", "method": {"name": "r²SCAN", "program": "dft", "known_error": "On compounds of Pa to Cm in our tests, with or without rVV10, it missed over 50 measured formation enthalpies by 0.07 to 0.08 eV per atom and 147 volumes by 2.2% on average."}, "notes": ["A learned potential took the relaxation's first steps, and DFT finished it. No distortion of lower symmetry was looked for, except any that an order of spins or orbitals brings, so the crystal may be unstable against one.", "The values with spin–orbit coupling rest on a further run, with no atom moved and the spins started along c. All the others leave it out. With Pa to Cm we haven't tested the coupling's effect on the formation energy against measurement, and it can differ much between functionals and between programs.", "The hull is built from a list of measured and predicted phases of these elements, in the same method. Most of those were relaxed by a learned potential and then loosely by DFT, which in a few left the potential's cell as it was.", "In our tests the cohesive energies of Th to Cm missed by up to 1 eV per atom.", "A label such as O1 counts that element's sites, in the structure's order.", "Our list of phases has no other structure of this formula, so none was compared.", "A partly filled 5f shell has several states in r²SCAN, and a calculation can end in one that is up to 0.1 eV per atom above the lowest, with another gap and another ranking of the magnetic orders.", "The moments on neptunium are the spins alone, without the orbital moment, which opposes the spin and is usually as large or larger. The real moments on neptunium, and their order, may be quite different, or they may vanish.", "Neptunium has no stable isotope, so this crystal is radioactive.", "Its gap is called direct or indirect in the zone of the magnetic cell, which is twice as large as the crystal's primitive cell and folds its bands. r²SCAN puts the filled 5f levels of neptunium too high and the empty ones too low, so the real gap may be much wider than r²SCAN's, as it was by 1.5 to 2 eV in our tests of three dioxides.", "With spin–orbit coupling a gap in r²SCAN is usually too narrow, so it needn't be nearer the real one than the gap without.", "r²SCAN can choose the wrong magnetic order, or give one to a crystal that really has none."], "caution": "Some of these results are doubtful; see the notes after them.", "structure": {"cell": {"a": 6.038, "b": 6.221, "c": 10.522, "beta": 124.76}, "sites": [["Sr", "4e", 0.2587, 0.0488, 0.7467], ["La", "2a", 0, 0, 0], ["Np", "2d", 0.5, 0, 0.5], ["O", "4e", 0.1504, 0.0545, 0.2654], ["O", "4e", 0.2634, 0.6811, 0.0518], ["O", "4e", 0.3846, 0.2153, 0.0682]], "relaxed_in": "r²SCAN", "before_relaxation": {"source": "a calculated one from the Alexandria database", "space_group": "P2_1/c", "cell": {"a": 6.06, "b": 6.253, "c": 10.595, "beta": 124.73}, "sites": [["Sr", "4e", 0.2606, 0.0476, 0.7473], ["La", "2a", 0, 0, 0], ["Np", "2d", 0.5, 0, 0.5], ["O", "4e", 0.1535, 0.0516, 0.2657], ["O", "4e", 0.269, 0.6855, 0.0537], ["O", "4e", 0.3817, 0.216, 0.0673]]}}, "values": {"formation_energy_eV_per_atom": -3.391, "energy_above_hull_meV_per_atom": 20, "cohesive_energy_eV_per_atom": 6.28, "band_gap_eV": 1.17, "gap_is_direct": true, "least_direct_gap_eV": 1.17, "density_g_per_cm3": 6.62, "volume_Å3_per_atom": 16.23, "magnetic_order": "antiferromagnetic", "kind_of_order_is_decided_in_this_method": false, "net_moment_μB_per_formula_unit": 0.0, "formation_energy_with_spin_orbit_eV_per_atom": -3.408, "band_gap_with_spin_orbit_eV": 0.97, "dimensions_of_bonding": 3, "is_polar": false, "nearest_neighbours_Å": {"Np–O": 2.12, "La–O": 2.4, "Sr–O": 2.48}, "neighbours": {"Sr": "8 O at 2.48 to 3.19 Å [1 more O at 3.70 Å]", "La": "6 O (2 at 2.40, 2 at 2.41 and 2 at 2.42 Å) [LaO₆ octahedron, angles 85 to 95°]", "Np": "6 O (2 at 2.12 and 4 at 2.17 Å) [NpO₆ octahedron]", "O1": "1 Np at 2.17 Å, 1 La at 2.42 Å and 2 Sr at 2.48 and 2.59 Å", "O2": "1 Np at 2.12 Å, 1 La at 2.40 Å and 3 Sr (1 at 2.51, 1 at 2.94 and 1 at 3.03 Å)", "O3": "1 Np at 2.17 Å, 1 La at 2.41 Å and 3 Sr (1 at 2.52, 1 at 2.81 and 1 at 3.19 Å)"}, "shortest_distances_of_other_pairs_Å": {"Sr–La": 3.53, "Sr–Np": 3.56}, "lowest_mixture_of_other_formulas": [{"formula": "Sr2NpO4", "space_group": "Pbam", "share_of_atoms": 0.35, "formation_energy_eV_per_atom": -3.312, "structure_is_from": "OQMD"}, {"formula": "Sr3NpO6", "space_group": "R-3", "share_of_atoms": 0.333, "formation_energy_eV_per_atom": -3.258, "structure_is_from": "Alexandria"}, {"formula": "La6NpO12", "space_group": "R-3", "share_of_atoms": 0.317, "formation_energy_eV_per_atom": -3.68, "structure_is_by_analogy": true}], "energy_above_that_mixture_meV_per_atom": 20}, "notes_on_the_results": {"notes": ["The lowest orders that were compared lie within 1 meV per magnetic atom of each other, so in this method the crystal would order only below about 10 K, if at all, unless other pairs of spins couple more strongly.", "Through its 8 O, Sr shares faces with 1 La and 1 Np, edges with 4 Sr, 2 La and 2 Np, and corners with 6 Sr, 1 La and 1 Np. Through its 6 O, La shares faces with 2 Sr, edges with 4 Sr, and corners with 2 Sr and 6 Np. Through its 6 O, Np shares faces with 2 Sr, edges with 4 Sr, and corners with 2 Sr and 6 La.", "The formation energy is relative to fcc Sr (ferromagnetic in r²SCAN, unlike the real metal; the moments lower that metal by about 8 meV per Sr atom), double hcp La, α-Np and O₂ molecules.", "The magnetic order is undecided, since the lowest states are too close to rank with confidence.", "The gap depends on the order: in r²SCAN and on the same k-points, another state, with a net moment of 2.0 μB per formula unit, has a gap that is 0.10 eV narrower.", "Its band edges weren't searched for again with spin–orbit coupling, so its gap with that may be too wide."]}, "run_times": {"relaxation_and_ground_state": ["The learned potential PET-OMat, first guess at the structure, which DFT may not use (20 atoms): 10 s on 4 vCPUs (Intel Xeon).", "r²SCAN single point, 6 runs (20 atoms): from 18 s (36 k-points, light settings) to 97 s (36 k-points, spin-polarised) on 4 vCPUs (Intel Xeon), summing to 7.1 min.", "r²SCAN single point, 17 runs (spin-polarised): from 43 s (40 atoms, 18 k-points, light settings) to 2.8 min (40 atoms, 16 k-points, light settings) on 16 vCPUs (Intel Xeon), summing to 27 min.", "r²SCAN relaxation (20 atoms, 36 k-points, spin-polarised, 8 steps): 2.9 min on 16 vCPUs (Intel Xeon).", "r²SCAN single point with band energies, 3 runs (40 atoms, spin-polarised): from 59 s (12 k-points, bands at 12 k-points) to 3.6 min (54 k-points, bands at 55 k-points) on 16 vCPUs (Intel Xeon), summing to 7.0 min.", "r²SCAN+SOC single point with band energies (40 atoms, 12 k-points, bands at 12 k-points): 20 min on 16 vCPUs (Intel Xeon).", "Together these used 16 vCPU-hours."]}}